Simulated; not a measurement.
{"formula": "LaPd3As2", "space_group": "C2/m", "property": "Bader charges", "method": {"name": "r²SCAN, with Bader's analysis of the density", "program": "our DFT code", "known_error": "In our tests on over 100 crystals, our DFT code's and VASP's mean charges of an element differed by 0.01 e in the median, and by about 0.3 e at most, in perchlorates, where our DFT code's match a calculation with all the electrons."}, "notes": ["Sites are numbered by element in the order of the structure's list, and are given only where an element's atoms differ by 0.05 e or more.", "A Bader charge is not an oxidation state: in a salt it's usually smaller, and in an alloy it also counts how the atoms share the space.", "Our own script averages the atoms' charges, and gives any maximum of the density on a bond between two like atoms of a non-metal or metalloid to those atoms.", "Electrons between the atoms, as in an electride, count as an atom's unless the density has a maximum there."], "values": {"mean_charges_e": {"La": 1.65, "Pd": -0.28, "As": -0.4}, "charges_of_unlike_sites_e": {"Pd1": -0.26, "Pd2": -0.25, "Pd3": -0.26, "Pd4": -0.35, "Pd5": -0.28, "As1": -0.41, "As2": -0.2, "As3": -0.6}, "mean_basin_volumes_Å3": {"La": 21.1, "Pd": 17.9, "As": 18.6}}, "structure": {"cell": {"a": 16.834, "b": 4.169, "c": 10.07, "beta": 108.04}, "sites": [["La", "2a", 0, 0, 0], ["La", "4i", 0.1556, 0, 0.7032], ["Pd", "2d", 0, 0.5, 0.5], ["Pd", "4i", 0.0466, 0, 0.3364], ["Pd", "4i", 0.2218, 0, 0.3919], ["Pd", "4i", 0.325, 0, 0.0342], ["Pd", "4i", 0.3722, 0, 0.7955], ["As", "4i", 0.2005, 0, 0.1264], ["As", "4i", 0.3638, 0, 0.5474], ["As", "4i", 0.4651, 0, 0.2197]], "relaxed_in": "r²SCAN", "starting_structure": "a calculated one from the Alexandria database"}, "ground_state": {"method": "r²SCAN", "program": "our DFT code", "energy_above_hull_meV_per_atom": 0, "magnetic_order": "none"}, "run_times": {"this_property": ["Our DFT code, r²SCAN single point with Bader charges (18 atoms, 288 k-points): 46 s on 16 vCPUs (Intel Xeon)."]}}